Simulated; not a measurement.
{"material": "amorphous SiO₂/largely crystalline HfO₂ with an oxide layer of 75% Sn and 25% Nb", "family": "dipole layers between amorphous silica and largely crystalline hafnia", "design": {"dopant": "Sn", "codopant": "Nb", "share": 25}, "added_cations_1e14_per_cm2": {"Nb": 1.81, "Sn": 5.44}, "method": "Learned potentials made this structure. NEP89 quenched the two films, and PET-MAD relaxed them, and then, with every mass set to 25 u, melted the middle of the stack at 5000 K, held it at 3200 K for 4.5 ps, cooled it to 1400 K in 9 ps and then to 100 K, and relaxed it. r²SCAN at 500 eV (PAW, Γ point, dipole correction) then relaxed it for up to 12 steps, towards 0.12 eV/Å. Atoms tagged 0 stayed where the potentials put them, and those tagged 2 moved as one body. The undoped stacks' and crystalline oxides' values were calculated beforehand in the DFT code, with the same PAW files. A threshold shift is the vacuum step of a blank, which is the same stack with a layer of HfO₂, less this stack's.", "check_against_measurements": "This method missed its check: for six elements, differences between mean shifts were 0.32 V off, where 0.25 was allowed and predicting no change gives 0.44. That supports a large change's direction, and not its size. The other quantities are unchecked. No measured shift was compared for Nb. No measured shift was compared for Sn.", "limits": "There is no silicon channel, gate metal or fixed charge, and the layer was put at the interface by hand. The potentials have no explicit long-range electrostatics. PET-MAD's energies favour large dipoles more than r²SCAN's do, so it probably exaggerates differences between layers. The slab's free faces can set its gap. The melt's height is fixed by an assumed volume for each oxide, which the added thickness mostly repeats.", "note": "This is one small glass. Its step scatters from glass to glass by 0.6 to 1.2 V, depending on the layer, so only the mean of many is a prediction. A state's shares are as the DFT code divides it among the atoms, and another division would give other shares.", "zero_of_the_shifts": "The blank only adds HfO₂ to HfO₂, which should shift nothing, yet its vacuum step lies 0.26 ± 0.05 V from that of the stack with no layer, for an unknown cause. So the zero of these shifts is unsure by about that much, and those from the blank were mostly more negative than the measured ones. This layer's mean shift is negative from the blank and positive from the stack with no layer, so the calculation doesn't show which way it moves a threshold.", "threshold_shift_of_all_cells_V": {"mean": -0.129, "standard_error": 0.076, "cells": 112, "mean_from_the_stack_with_no_layer": 0.129}, "r2SCAN": {"vacuum_step_hafnia_less_silica_eV": -0.679, "slab_gap_eV": 2.44, "highest_filled_state_shares": {"O": 0.95, "Si": 0.0, "Hf": 0.05, "Sn": 0.0, "Nb": 0.0}, "lowest_empty_state_shares": {"O": 0.55, "Si": 0.01, "Hf": 0.1, "Sn": 0.3, "Nb": 0.04}, "threshold_shift_V": -0.929, "largest_force_left_eV_per_angstrom": 0.117, "dopants": {"Nb": {"effective_coordination_number": 4.17, "oxygen_bond_angstrom": 1.891, "share_of_its_oxygens_on_Si": 0.0, "share_of_its_oxygens_on_Hf": 0.67}, "Sn": {"effective_coordination_number": 4.8, "oxygen_bond_angstrom": 2.019, "share_of_its_oxygens_on_Si": 0.32, "share_of_its_oxygens_on_Hf": 0.64}}, "Si_O_Si_bridges": 43, "oxygens_on_one_Si": 10, "O_O_bonds": 0}, "structure_from_the_learned_potentials": {"cell_angstrom": [10.5, 10.5, 29.0], "elements": "O O O Si O Si O Si O O O Si Si O Si O Si O O Si O O O Si Si O O O Si Si O Si O Si O Si O Si O Si O O Si O Si O O O O Si O O O O O O O O O O Si O Si O Si O O O O O Si O Hf Hf O Hf O O O O O O Hf O Hf Hf O Hf O Hf O O O O O Hf Hf Hf O O Hf O Hf O O O O Hf Hf O O O Hf O O O Hf O O Hf O O O Hf O O O O O O Hf O Hf O O O Hf O O Hf O O Hf O O Sn Sn O O O Sn O Sn O O O Nb O O O Sn O O Sn O O Nb O O", "tags": "1110100110100011111010010000001110010101011001001011010100111100100011102221121221221211112211121112121211212121221211222122212121112122121212211111111111111111111111111", "positions_angstrom": [[2.74, 5.921, 9.923], [4.262, 1.954, 12.01], [4.416, 0.79, 9.689], [3.048, 6.274, 8.332], [5.746, 5.849, 9.65], [3.704, 4.766, 5.866], [3.866, 1.414, 7.377], [6.791, 8.817, 11.258], [1.46, 10.272, 12.655], [5.513, 8.206, 5.252], [6.634, 4.821, 11.824], [8.765, 9.824, 6.184], [5.03, 0.634, 8.194], [2.208, 0.648, 5.428], [1.737, 9.086, 11.557], [8.277, 8.174, 11.318], [5.635, 7.242, 8.871], [0.35, 8.229, 11.683], [8.42, 1.542, 9.753], [8.962, 6.721, 6.376], [2.924, 7.982, 11.714], [8.94, 5.704, 7.655], [10.147, 10.12, 5.34], [2.935, 6.342, 11.516], [7.987, 1.631, 8.171], [7.657, 6.452, 5.405], [0.04, 3.918, 8.813], [5.44, 9.821, 7.302], [5.764, 9.775, 5.695], [8.961, 4.293, 8.452], [5.425, 3.745, 13.9], [10.449, 0.186, 13.219], [0.534, 1.292, 9.253], [3.611, 1.467, 5.776], [2.461, 5.691, 5.264], [5.548, 5.073, 12.983], [8.666, 0.412, 7.374], [8.114, 1.061, 11.271], [1.766, 6.825, 7.51], [0.717, 10.171, 9.008], [6.324, 6.992, 7.449], [7.878, 4.312, 9.674], [4.064, 2.234, 10.439], [6.371, 1.542, 8.244], [6.106, 6.777, 5.844], [9.491, 0.484, 11.917], [8.414, 3.063, 7.522], [5.112, 5.533, 5.44], [1.873, 9.7, 10.056], [1.471, 6.856, 5.901], [6.181, 8.432, 9.8], [9.943, 9.174, 9.416], [4.819, 0.511, 5.1], [4.259, 5.747, 12.269], [8.879, 8.308, 6.781], [5.228, 3.355, 10.036], [3.632, 4.993, 7.487], [3.628, 3.132, 5.454], [9.852, 6.436, 10.19], [0.205, 3.359, 11.254], [9.697, 8.023, 10.558], [0.194, 3.781, 16.034], [1.202, 9.896, 5.846], [1.726, 8.403, 5.367], [6.366, 4.5, 10.254], [1.096, 9.805, 7.451], [4.09, 7.516, 8.53], [7.354, 10.024, 5.368], [7.419, 2.194, 12.202], [2.528, 2.781, 10.017], [0.863, 2.817, 9.824], [10.402, 6.494, 5.634], [4.122, 9.374, 23.466], [9.379, 9.369, 23.478], [5.269, 0.62, 23.9], [2.78, 9.25, 19.499], [9.193, 3.822, 18.752], [0.343, 2.368, 22.082], [7.474, 8.809, 14.949], [5.594, 5.872, 22.081], [5.265, 4.123, 23.895], [4.563, 2.287, 19.602], [4.118, 5.87, 23.465], [8.125, 2.369, 21.895], [5.945, 7.441, 18.566], [1.46, 0.62, 22.364], [6.702, 2.258, 18.26], [9.448, 7.552, 14.563], [9.263, 0.908, 16.769], [5.391, 4.078, 18.682], [0.346, 9.37, 22.083], [8.12, 5.872, 21.894], [9.282, 0.976, 19.774], [1.262, 2.243, 18.061], [3.421, 0.473, 18.111], [1.455, 7.619, 22.36], [2.594, 2.379, 19.679], [8.02, 2.604, 19.737], [7.166, 7.827, 20.105], [2.829, 0.625, 23.839], [7.479, 10.377, 16.197], [0.022, 7.615, 23.893], [6.651, 5.346, 16.095], [5.265, 7.621, 23.897], [6.677, 4.008, 20.284], [10.195, 9.294, 18.769], [8.083, 0.621, 23.857], [2.447, 5.806, 19.506], [4.12, 2.37, 23.468], [3.742, 7.996, 14.608], [2.868, 5.867, 21.876], [7.451, 1.43, 14.855], [1.456, 4.118, 22.361], [2.874, 9.381, 21.878], [6.954, 10.419, 11.268], [5.6, 9.373, 22.086], [9.644, 5.02, 17.291], [5.29, 4.143, 16.703], [2.825, 4.122, 23.834], [9.377, 2.366, 23.478], [0.34, 5.868, 22.078], [9.838, 9.48, 14.108], [8.08, 7.621, 23.851], [6.71, 4.121, 22.377], [0.022, 4.117, 23.896], [6.899, 5.635, 18.1], [2.872, 2.368, 21.877], [4.492, 6.09, 19.192], [2.826, 7.622, 23.829], [6.866, 0.494, 20.233], [8.377, 9.488, 19.785], [2.421, 9.857, 15.839], [9.374, 5.867, 23.477], [5.754, 7.312, 16.47], [8.079, 4.12, 23.851], [8.129, 9.378, 21.895], [2.141, 3.958, 16.675], [0.026, 0.618, 23.898], [1.825, 7.605, 20.204], [6.714, 0.622, 22.381], [1.72, 0.498, 20.095], [5.599, 2.371, 22.087], [6.71, 7.622, 22.378], [8.738, 6.526, 16.18], [1.029, 5.463, 17.972], [10.419, 5.281, 11.709], [0.115, 0.683, 18.361], [1.695, 4.106, 20.305], [4.764, 9.119, 19.327], [0.764, 7.484, 15.379], [5.68, 8.04, 14.441], [0.011, 1.573, 14.093], [9.233, 2.405, 15.332], [5.559, 0.205, 16.769], [6.187, 6.098, 14.13], [2.711, 7.984, 17.806], [2.511, 7.558, 15.965], [2.962, 2.334, 15.826], [8.195, 3.983, 15.985], [2.817, 5.692, 15.932], [5.451, 0.609, 18.788], [1.713, 5.689, 12.326], [7.356, 9.413, 18.029], [5.791, 1.88, 13.313], [4.78, 0.522, 14.398], [5.886, 8.37, 12.5], [3.67, 0.625, 15.993], [9.478, 6.09, 13.256], [3.237, 4.012, 18.387]]}, "structure_after_r2SCAN": {"cell_angstrom": [10.5, 10.5, 29.0], "elements": "O O O Si O Si O Si O O O Si Si O Si O Si O O Si O O O Si Si O O O Si Si O Si O Si O Si O Si O Si O O Si O Si O O O O Si O O O O O O O O O O Si O Si O Si O O O O O Si O Hf Hf O Hf O O O O O O Hf O Hf Hf O Hf O Hf O O O O O Hf Hf Hf O O Hf O Hf O O O O Hf Hf O O O Hf O O O Hf O O Hf O O O Hf O O O O O O Hf O Hf O O O Hf O O Hf O O Hf O O Sn Sn O O O Sn O Sn O O O Nb O O O Sn O O Sn O O Nb O O", "tags": "1110100110100011111010010000001110010101011001001011010100111100100011102221121221221211112211121112121211212121221211222122212121112122121212211111111111111111111111111", "positions_angstrom": [[2.699, 5.866, 9.881], [4.29, 2.073, 11.952], [4.409, 0.792, 9.686], [3.048, 6.274, 8.332], [5.749, 5.892, 9.66], [3.704, 4.766, 5.866], [3.866, 1.414, 7.377], [6.791, 8.821, 11.177], [1.474, 10.19, 12.628], [5.513, 8.206, 5.252], [6.604, 4.73, 11.742], [8.765, 9.824, 6.184], [5.03, 0.634, 8.194], [2.208, 0.648, 5.428], [1.729, 9.012, 11.526], [8.267, 8.152, 11.278], [5.636, 7.265, 8.855], [0.319, 8.186, 11.67], [8.449, 1.534, 9.729], [8.962, 6.721, 6.376], [2.89, 7.888, 11.663], [8.94, 5.704, 7.655], [10.147, 10.12, 5.34], [2.877, 6.255, 11.472], [7.987, 1.631, 8.171], [7.657, 6.452, 5.405], [0.04, 3.918, 8.813], [5.44, 9.821, 7.302], [5.764, 9.775, 5.695], [8.961, 4.293, 8.452], [5.505, 3.702, 13.847], [10.457, 0.12, 13.149], [0.543, 1.267, 9.226], [3.611, 1.467, 5.776], [2.461, 5.691, 5.264], [5.508, 4.994, 12.871], [8.666, 0.412, 7.374], [8.151, 1.045, 11.238], [1.766, 6.825, 7.51], [0.715, 10.147, 9.0], [6.324, 6.992, 7.449], [7.868, 4.314, 9.65], [4.056, 2.265, 10.376], [6.371, 1.542, 8.244], [6.106, 6.777, 5.844], [9.518, 0.404, 11.831], [8.414, 3.063, 7.522], [5.112, 5.533, 5.44], [1.866, 9.651, 10.039], [1.471, 6.856, 5.901], [6.236, 8.492, 9.69], [9.94, 9.153, 9.395], [4.819, 0.511, 5.1], [4.186, 5.603, 12.184], [8.879, 8.308, 6.781], [5.193, 3.376, 9.887], [3.632, 4.993, 7.487], [3.628, 3.132, 5.454], [9.857, 6.415, 10.13], [0.176, 3.278, 11.223], [9.687, 7.99, 10.518], [0.175, 3.696, 15.758], [1.202, 9.896, 5.846], [1.726, 8.403, 5.367], [6.338, 4.494, 10.173], [1.096, 9.805, 7.451], [4.09, 7.516, 8.53], [7.354, 10.024, 5.368], [7.474, 2.202, 12.137], [2.513, 2.78, 9.974], [0.857, 2.786, 9.794], [10.402, 6.494, 5.634], [4.141, 9.165, 23.114], [9.397, 9.16, 23.126], [5.287, 0.412, 23.548], [2.776, 9.068, 19.209], [9.199, 3.623, 18.406], [0.361, 2.16, 21.73], [7.442, 8.714, 14.69], [5.613, 5.664, 21.729], [5.283, 3.915, 23.543], [4.586, 2.122, 19.282], [4.137, 5.662, 23.113], [8.143, 2.161, 21.543], [5.929, 7.278, 18.275], [1.478, 0.412, 22.012], [6.729, 2.028, 17.899], [9.379, 7.483, 14.368], [9.248, 0.828, 16.516], [5.388, 3.938, 18.39], [0.364, 9.162, 21.731], [8.139, 5.664, 21.542], [9.322, 0.774, 19.448], [1.272, 2.079, 17.725], [3.429, 0.348, 17.815], [1.473, 7.411, 22.008], [2.614, 2.191, 19.338], [8.04, 2.388, 19.382], [7.194, 7.638, 19.77], [2.847, 0.417, 23.487], [7.494, 10.261, 15.946], [0.04, 7.407, 23.541], [6.617, 5.208, 15.803], [5.283, 7.413, 23.545], [6.716, 3.798, 19.936], [10.228, 9.107, 18.39], [8.101, 0.413, 23.505], [2.448, 5.611, 19.209], [4.138, 2.162, 23.116], [3.688, 7.919, 14.386], [2.886, 5.659, 21.524], [7.401, 1.362, 14.666], [1.474, 3.91, 22.009], [2.892, 9.173, 21.526], [6.964, 10.422, 11.261], [5.618, 9.165, 21.734], [9.637, 4.928, 17.039], [5.293, 3.982, 16.438], [2.844, 3.914, 23.482], [9.395, 2.158, 23.126], [0.358, 5.659, 21.726], [9.789, 9.476, 14.076], [8.098, 7.413, 23.499], [6.729, 3.913, 22.025], [0.04, 3.909, 23.544], [6.888, 5.485, 17.804], [2.891, 2.16, 21.525], [4.487, 5.913, 18.894], [2.844, 7.414, 23.477], [6.888, 0.295, 19.886], [8.418, 9.294, 19.448], [2.324, 9.744, 15.597], [9.392, 5.658, 23.125], [5.699, 7.202, 16.219], [8.097, 3.912, 23.499], [8.147, 9.17, 21.543], [2.126, 3.789, 16.37], [0.044, 0.41, 23.546], [1.825, 7.414, 19.878], [6.733, 0.414, 22.028], [1.711, 0.309, 19.748], [5.617, 2.163, 21.735], [6.728, 7.414, 22.026], [8.712, 6.46, 15.963], [1.028, 5.324, 17.679], [10.363, 5.198, 11.623], [0.144, 0.5, 18.014], [1.688, 3.896, 19.961], [4.761, 8.962, 19.008], [0.719, 7.356, 15.1], [5.621, 8.011, 14.257], [0.038, 1.542, 13.942], [9.196, 2.33, 15.11], [5.531, -0.016, 16.465], [6.141, 6.086, 13.929], [2.708, 7.83, 17.51], [2.462, 7.384, 15.7], [2.996, 2.185, 15.515], [8.194, 3.925, 15.698], [2.799, 5.53, 15.628], [5.456, 0.441, 18.464], [1.644, 5.61, 12.268], [7.394, 9.246, 17.713], [5.827, 1.824, 13.223], [4.79, 0.332, 14.122], [5.808, 8.314, 12.321], [3.629, 0.454, 15.712], [9.366, 5.96, 13.124], [3.236, 3.843, 18.076]]}, "run_times": ["melt and quench of 2 cells with the learned potential PET-MAD, 64 runs (169 atoms): 3,264 to 5,570 s each on 4 vCPUs (AMD EPYC, Intel Xeon).", "r²SCAN relaxation, 126 runs (169 atoms): 157 to 1,310 s each on 16 vCPUs (AMD EPYC, Intel Xeon).", "HSE06 single point, 3 runs (169 atoms): 434 to 859 s each on 16 vCPUs (AMD EPYC, Intel Xeon)."]}